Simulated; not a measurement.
{"formula": "La2ZnSi2", "space_group": "C2/m", "property": "band gap", "method": {"name": "HSE06, without phonons or spin–orbit coupling", "program": "dft", "known_error": "In our tests HSE06 closed several narrow gaps, of up to 0.3 eV, and an optical one of 0.75 eV. A zero can also be false where the real crystal has a lower symmetry."}, "values": {"band_gap_eV": 0.0}, "structure": {"cell": {"a": 11.34, "b": 4.332, "c": 10.883, "beta": 118.67}, "sites": [["La", "4i", 0.1242, 0, 0.4245], ["La", "4i", 0.2821, 0, 0.8524], ["Zn", "4i", 0.4627, 0, 0.1948], ["Si", "4i", 0.0342, 0, 0.9131], ["Si", "4i", 0.4012, 0, 0.3834]], "relaxed_in": "r²SCAN", "starting_structure": "a calculated one from the Alexandria database"}, "ground_state": {"method": "r²SCAN", "program": "dft", "energy_above_hull_meV_per_atom": 41, "band_gap_eV": 0.0, "magnetic_order": "none"}, "run_times": {"this_property": ["HSE06 single point with band energies (10 atoms, 100 k-points, bands at 11 k-points): 54 s on 16 vCPUs (Intel Xeon)."]}}